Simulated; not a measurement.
{"material": "amorphous Ge₆Sb₆Te₈₈", "nominal_atomic_percent": {"Ge": 6.0, "Sb": 6.0, "Te": 88.0}, "how_its_cells_were_made": "A learned potential (a NEP) cooled 6 melts of about 100 atoms (starting temperature 1200 K) at 0.7 K/ps, under 0.3 GPa, and another, PET-MAD, annealed them. VASP, in r²SCAN+rVV10 without spin, then relaxed each glass's atoms and volume at 0 K. The melts were cooled under a load, which was chosen to bring six trial glasses near their measured densities. So fast a quench leaves more disorder than a real glass has, and the composition may really crystallise or unmix.", "cell": "Number 5 of 6. One cell's values scatter about the glass's.", "atoms_in_the_cell": {"Ge": 6, "Sb": 6, "Te": 88}, "structure": {"method": "A learned potential's quench, last relaxed in r²SCAN+rVV10 by our DFT code.", "cubic_cell_side_angstrom": 15.311, "positions_angstrom": {"Ge": [[9.96, 1.07, 4.47], [0.76, 3.74, 6.69], [1.23, 7.31, 7.47], [13.24, 4.27, 11.93], [4.05, 9.7, 8.12], [1.47, 4.82, 12.85]], "Sb": [[14.03, 7.81, 13.85], [4.34, 7.69, 0.6], [3.16, 11.52, 0.56], [10.55, 2.54, 0.42], [7.09, 4.4, 1.08], [2.91, 0.7, 0.03]], "Te": [[4.73, 7.84, 6.45], [11.0, 12.93, 9.42], [14.55, 15.26, 6.87], [4.72, 0.26, 13.15], [8.31, 13.18, 10.38], [9.87, 4.74, 2.03], [12.13, 13.34, 6.21], [5.73, 6.01, 3.02], [6.42, 14.96, 5.6], [0.09, 13.0, 8.23], [7.82, 3.78, 9.53], [10.43, 1.24, 11.74], [10.14, 6.19, 14.11], [4.18, 3.21, 3.71], [5.93, 12.45, 14.63], [2.03, 2.53, 11.75], [11.26, 4.89, 10.38], [9.26, 0.46, 1.99], [7.52, 7.68, 8.59], [0.07, 10.14, 12.79], [13.17, 11.47, 11.59], [0.54, 4.33, 4.07], [10.05, 11.34, 14.88], [4.75, 3.58, 12.91], [6.79, 8.97, 12.59], [11.93, 11.47, 2.61], [5.04, 12.81, 10.39], [14.31, 9.18, 5.21], [11.97, 0.24, 9.57], [5.89, 12.23, 5.24], [10.28, 14.05, 13.56], [4.77, 9.78, 2.58], [13.89, 10.85, 0.66], [12.51, 14.13, 3.49], [0.72, 7.02, 0.54], [8.16, 8.89, 5.65], [7.97, 2.69, 5.15], [14.47, 2.0, 11.26], [10.03, 3.19, 7.42], [1.3, 13.47, 14.57], [13.8, 1.22, 14.41], [10.67, 8.37, 2.83], [2.23, 8.24, 5.23], [1.83, 9.06, 9.36], [10.47, 5.86, 6.81], [2.52, 12.43, 11.55], [10.61, 9.66, 8.76], [6.29, 10.13, 9.46], [3.57, 12.25, 7.29], [0.38, 4.21, 15.14], [5.41, 3.05, 8.36], [12.11, 2.22, 5.42], [4.18, 3.46, 0.41], [8.09, 0.62, 10.13], [10.99, 9.13, 5.62], [6.68, 1.93, 2.67], [3.24, 0.47, 4.15], [7.07, 7.53, 15.07], [13.19, 7.43, 2.22], [8.27, 2.69, 13.77], [3.37, 9.54, 13.8], [9.38, 14.26, 6.0], [14.99, 6.26, 11.51], [13.16, 4.91, 3.7], [1.26, 14.56, 10.38], [13.2, 1.72, 1.77], [2.43, 5.13, 8.13], [15.01, 11.86, 5.36], [1.81, 1.4, 7.09], [7.24, 0.08, 14.31], [2.43, 12.2, 4.74], [10.96, 7.39, 11.7], [5.5, 0.29, 8.3], [7.19, 10.89, 1.25], [13.83, 4.06, 7.94], [13.04, 13.88, 14.02], [0.93, 9.85, 1.82], [0.54, 0.97, 2.87], [13.23, 9.55, 9.52], [12.65, 4.92, 14.51], [8.23, 12.49, 3.43], [13.96, 6.87, 7.14], [9.51, 10.17, 12.42], [7.15, 6.5, 11.17], [8.14, 6.15, 5.09], [0.16, 13.66, 1.89], [4.41, 14.49, 1.88], [3.65, 6.2, 12.73]]}}, "density": {"method": "The volume that VASP's r²SCAN+rVV10 gave after the learned potential's quench.", "known_error": "It was about 4% under the measured density in 32 chalcogenide glasses and films.", "g_per_cm3": 5.73}, "thermal_conductivity": {"method": "Calculated by the harmonic theory of Allen and Feldman, in r²SCAN+rVV10 without spin, by our plane-wave PAW DFT code. That relaxed the cell's atoms again at its volume, to 0.003 eV/Å, and found its force constants by perturbation theory, at 300 eV and Γ. They were interpolated to 4×4×4 wavevectors. The long-ranged forces of the Born charges are left out in this cell, where the filled and empty levels at that k-point, which may be a defect's, lie within 0.5 eV, and the levels there are smeared by 0.05 eV. A mode's diffusivity sums its couplings to the others by the heat flux, and we gave that sum's delta function a Gaussian's standard deviation of 0.25 meV, which is four spacings of the lower half of the modes. The modes have Bose–Einstein statistics, and the structure is frozen at every temperature. Anharmonicity, the long free paths of sound waves, any electrons' heat and a film's interfaces are left out.", "known_error": "It usually reads low, and it failed its check on changes. For about 35 chalcogenide glasses and films at room temperature, it gave a median of about 0.75 of the measured value, and 0.6 to 1.15 for eight in ten. Most bulk selenides read about 0.7, as did Ge₂Sb₂Te₅, the best-measured film, while one laboratory's films and two Te-rich glasses mostly read high. It followed the changes among bulk Ge–Ga–Se glasses, but among like tellurides it did worse than assuming none. Other temperatures are unchecked, and many such glasses soften or crystallise below 600 K.", "at_300_k_w_per_m_k": 0.145, "along_x_y_and_z_at_300_k_w_per_m_k": [0.165, 0.151, 0.117], "by_temperature_w_per_m_k": {"100 K": 0.136, "150 K": 0.141, "200 K": 0.143, "250 K": 0.144, "300 K": 0.145, "400 K": 0.145, "500 K": 0.145, "600 K": 0.145}}, "run_times": ["r²SCAN+rVV10 relaxation, perturbation theory and Allen–Feldman sums in our DFT code (100 atoms): 4,135 s on 16 vCPUs (AMD EPYC)."]}